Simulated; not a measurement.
{"series": "Loss of I from GaIZ2 as a radical, in the gas", "what_changes": "the ligand Z, which stays", "about": "These values are gathered from the members' own records, and the series may have further members that aren't given here. A pair of members is compared in the methods that have both. The methods disagree on it if two put it in opposite orders, each by more than any stated margin, and it's otherwise too close to tell if one is within that margin. Signs are counted likewise. A percentage is null where the mean size is within the margin. Agreement between methods doesn't show that they're right.", "quantities": [{"quantity": "the reaction's enthalpy at 298 K, in kJ/mol", "methods_and_checks": ["Single points, in Gaussian bases, on PBE0-D3(BJ) structures, with shared vibrational and spin–orbit terms. CCSD(T) is in a triple-zeta basis, with MP2's correction to quadruple zeta. A member may never have been made. The check that follows covers only the members that are marked as within it. On 36 measured main-group bond enthalpies (nearly all to H, halogens or alkyls, and none of them to Ga or In), ωB97M-V is off by a mean of 10 kJ/mol (3.1%), and passes the marks that were set beforehand."], "members": [{"member": "GaH2I (Z = H)", "ωB97M-V": 306.4, "PBE0-D3(BJ)": 316.5, "r²SCAN-D4": 314.1, "ωB97M(2)": 321.2, "CCSD(T)": 321.1}, {"member": "GaMe2I (Z = Me)", "ωB97M-V": 319.4, "PBE0-D3(BJ)": 328.6, "r²SCAN-D4": 325.4, "ωB97M(2)": 334.2, "CCSD(T)": 334.1}, {"member": "GaCl2I (Z = Cl)", "ωB97M-V": 267.9, "PBE0-D3(BJ)": 276.8, "r²SCAN-D4": 273.2, "ωB97M(2)": 284.5, "CCSD(T)": 286.3}, {"member": "GaI3 (Z = I)", "ωB97M-V": 253.1, "PBE0-D3(BJ)": 262.1, "r²SCAN-D4": 257.5, "ωB97M(2)": 272.7, "CCSD(T)": 272.1}], "agreement": {"margin": 4.0, "all methods": {"on_each_member's_sign": {"agree": 4, "disagree": 0}, "on_each_pair's_order": {"agree": 6, "disagree": 0}}, "PBE0-D3(BJ) against ωB97M-V": {"on_each_member's_sign": {"agree": 4, "disagree": 0}, "on_each_pair's_order": {"agree": 6, "disagree": 0}, "mean_difference": 9.3, "mean_absolute_difference_as_percent_of_the_mean_size": 3.2, "mean_absolute_difference_in_changes_between_members_as_percent_of_their_mean_size": 1.6}, "r²SCAN-D4 against ωB97M-V": {"on_each_member's_sign": {"agree": 4, "disagree": 0}, "on_each_pair's_order": {"agree": 6, "disagree": 0}, "mean_difference": 5.85, "mean_absolute_difference_as_percent_of_the_mean_size": 2.0, "mean_absolute_difference_in_changes_between_members_as_percent_of_their_mean_size": 4.5}, "ωB97M(2) against ωB97M-V": {"on_each_member's_sign": {"agree": 4, "disagree": 0}, "on_each_pair's_order": {"agree": 6, "disagree": 0}, "mean_difference": 16.5, "mean_absolute_difference_as_percent_of_the_mean_size": 5.7, "mean_absolute_difference_in_changes_between_members_as_percent_of_their_mean_size": 6.8}, "CCSD(T) against ωB97M-V": {"on_each_member's_sign": {"agree": 4, "disagree": 0}, "on_each_pair's_order": {"agree": 6, "disagree": 0}, "mean_difference": 16.7, "mean_absolute_difference_as_percent_of_the_mean_size": 5.8, "mean_absolute_difference_in_changes_between_members_as_percent_of_their_mean_size": 7.0}}}, {"quantity": "the length of the bond that breaks, in Å", "methods_and_checks": ["Relaxed in PBE0-D3(BJ), in the DFT code. On 33 measured gas-phase bond lengths, PBE0-D3(BJ) is off by a mean of 0.009 Å (0.5%), and passes the marks that were set beforehand."], "members": [{"member": "GaH2I (Z = H)", "PBE0-D3(BJ)": 2.487}, {"member": "GaMe2I (Z = Me)", "PBE0-D3(BJ)": 2.52}, {"member": "GaCl2I (Z = Cl)", "PBE0-D3(BJ)": 2.443}, {"member": "GaI3 (Z = I)", "PBE0-D3(BJ)": 2.463}]}]}